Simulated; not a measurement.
{"formula": "MnSnS4", "space_group": "P2/m", "property": "infrared spectrum", "method": {"name": "r²SCAN+rVV10, from the harmonic vibrations at Γ and the Born charges, with those charges from Berry phases, and with the electronic permittivity in PBEsol+U (U = 3.9 eV on Mn)", "program": "dft", "known_error": "In our tests of r²SCAN on 200 measured infrared and Raman lines of 41 crystals, half of the frequencies were within 1.6% and nine in ten within 7%, soft ones worst, but no intensity was compared with a measurement; none of those tests was on a magnet."}, "notes": ["By symmetry, the optical modes are 4Ag + 2Bg, seen in Raman spectra alone; and 3Au + 6Bu, seen in infrared spectra alone.", "Only a few kinds of bond are examined in naming a mode's motion, so it may also stretch others.", "The lines are at their harmonic, transverse frequencies. Stability away from Γ wasn't calculated. Intensities are areas, averaged over directions and for a mole of the formula as it's written. A relative one has the largest as 100, and is null where symmetry forbids the line. Brackets give the direction of the field that is absorbed. Only the main shares of the kinetic energy are given.", "The values leave out spin–orbit coupling.", "The remaining notes are on the crystal's structure and ground state.", "Without a U, the gap in r²SCAN+rVV10 of a compound with moments on an open d shell can be several times too narrow.", "r²SCAN+rVV10 can choose the wrong magnetic order, or give one to a crystal that really has none."], "caution": "Some of these results are doubtful; see the notes after them.", "structure": {"cell": {"a": 6.118, "b": 3.535, "c": 5.741, "beta": 90.24}, "sites": [["Mn", "1a", 0, 0, 0], ["Sn", "1e", 0.5, 0.5, 0], ["S", "2m", 0.3141, 0, 0.2472], ["S", "2n", 0.1447, 0.5, 0.7681]], "relaxed_in": "r²SCAN+rVV10", "starting_structure": "a calculated one from the Alexandria database"}, "values": {"infrared_active_lines": 9, "strongest_line_cm-1": 248, "its_intensity_km_per_mol": 1238, "total_intensity_km_per_mol": 2679, "highest_polar_longitudinal_frequency_cm-1": 361, "lines": [{"frequency_cm-1": 106, "symmetry": "Bu (⊥ b)", "relative_intensity": 0, "raman_active": false, "kinetic_energy": "Sn 40%, Mn 34%, S 26%"}, {"frequency_cm-1": 113, "symmetry": "Au (∥ b)", "relative_intensity": 5, "raman_active": false, "kinetic_energy": "Sn 42%, S 31%, Mn 28%"}, {"frequency_cm-1": 170, "symmetry": "Bu (⊥ b)", "relative_intensity": 30, "raman_active": false, "kinetic_energy": "S 44%, Sn 43%"}, {"frequency_cm-1": 222, "symmetry": "Bg", "relative_intensity": null, "raman_active": true, "kinetic_energy": "S 100%"}, {"frequency_cm-1": 232, "symmetry": "Bg", "relative_intensity": null, "raman_active": true, "kinetic_energy": "S 100%"}, {"frequency_cm-1": 237, "symmetry": "Ag", "relative_intensity": null, "raman_active": true, "kinetic_energy": "S 100%", "motion": "stretches Mn–S"}, {"frequency_cm-1": 248, "symmetry": "Au (∥ b)", "relative_intensity": 100, "raman_active": false, "kinetic_energy": "Mn 54%, S 45%", "motion": "stretches Mn–S"}, {"frequency_cm-1": 258, "symmetry": "Ag", "relative_intensity": null, "raman_active": true, "kinetic_energy": "S 100%", "motion": "stretches Sn–S"}, {"frequency_cm-1": 261, "symmetry": "Au (∥ b)", "relative_intensity": 11, "raman_active": false, "kinetic_energy": "S 82%, Sn 18%", "motion": "stretches Sn–S"}, {"frequency_cm-1": 261, "symmetry": "Bu (⊥ b)", "relative_intensity": 54, "raman_active": false, "kinetic_energy": "S 60%, Mn 32%", "motion": "stretches Mn–S and Sn–S"}, {"frequency_cm-1": 296, "symmetry": "Ag", "relative_intensity": null, "raman_active": true, "kinetic_energy": "S 100%", "motion": "stretches Mn–S"}, {"frequency_cm-1": 303, "symmetry": "Bu (⊥ b)", "relative_intensity": 11, "raman_active": false, "kinetic_energy": "S 78%, Mn 16%", "motion": "stretches Sn–S"}, {"frequency_cm-1": 324, "symmetry": "Ag", "relative_intensity": null, "raman_active": true, "kinetic_energy": "S 100%", "motion": "stretches Sn–S"}, {"frequency_cm-1": 332, "symmetry": "Bu (⊥ b)", "relative_intensity": 0, "raman_active": false, "kinetic_energy": "S 56%, Mn 29%", "motion": "stretches Mn–S and Sn–S"}, {"frequency_cm-1": 358, "symmetry": "Bu (⊥ b)", "relative_intensity": 4, "raman_active": false, "kinetic_energy": "S 51%, Mn 40%", "motion": "stretches Mn–S"}]}, "ground_state": {"method": "r²SCAN+rVV10", "program": "dft", "energy_above_hull_meV_per_atom": 46, "magnetic_order": "antiferromagnetic"}, "notes_on_the_results": {"notes": ["HSE06 gave no electronic permittivity. The response to a field didn't converge with the k-points of our usual mesh, and no finer one was run. So PBEsol stood in for HSE06, with a U of 3.9 eV on Mn. In our tests PBEsol+U's value was 8 to 34% above HSE06's in seven magnets, and 81% in one with a narrow gap, so it doesn't compare well with another crystal's in HSE06.", "The Born charges, as means over directions and each element's atoms, are 2.88 for Mn, 4.08 for Sn and −1.74 for S. A line's dipole needn't follow from the mean Born charges, since their principal values run from 0.58 to 5.21 for Mn, from 1.14 to 6.47 for Sn and from −3.07 to −0.22 for S."]}, "run_times": {"this_property": ["r²SCAN+rVV10 finite-difference Γ-point phonons with their ground state (12 atoms, 100 k-points, spin-polarised): 83 s on 16 vCPUs (AMD EPYC).", "r²SCAN+rVV10 single point with Berry-phase polarisation, 13 runs (12 atoms, 231 k-points, spin-polarised): 12 to 51 s each on 16 vCPUs, summing to 4.8 min.", "HSE06 single point (12 atoms, 30 k-points, spin-polarised): 16 s on 16 vCPUs (AMD EPYC).", "HSE06 DFPT permittivity and Born charges with their ground state (12 atoms, 30 k-points, spin-polarised): 30 min on 32 vCPUs (Intel Xeon).", "PBEsol+U single point, 13 runs (12 atoms, spin-polarised): from 6 s (24 k-points, light settings) to 23 s (40 k-points) on 4 vCPUs (Intel Xeon), summing to 2.8 min.", "PBEsol+U search for the lowest filling of the orbitals, 2 runs (12 atoms, 12 k-points, spin-polarised, light settings): 7 to 8 s each on 4 vCPUs (Intel Xeon).", "PBEsol+U single point with band energies, 2 runs (12 atoms, 160 k-points, spin-polarised): 9 s (bands at 35 k-points) and 14 s (bands at 168 k-points) on 16 vCPUs (AMD EPYC).", "PBEsol+U DFPT permittivity and Born charges with their ground state (12 atoms, 160 k-points, 640-point k-mesh for the field's response in a reduced basis, 6,000-point k-mesh for the sum of the electric susceptibility, spin-polarised): 7.6 min on 16 vCPUs (AMD EPYC).", "Together these used 20 vCPU-hours."]}}